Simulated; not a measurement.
{"formula": "Mg2SnS4", "space_group": "P4_122", "property": "electric field gradients and quadrupole couplings", "method": {"name": "r²SCAN", "program": "dft", "known_error": "In our tests on 74 crystals, 83 quadrupole couplings of various elements lay typically 10% from the measured ones, and within 25% four times in five, though small ones can be far off."}, "notes": ["The gradients are for atoms at rest. Vzz is the tensor's principal value of largest size. A coupling is the size of eQVzz/h, for the isotope's tabulated quadrupole moment Q (Stone, IAEA, INDC(NDS)-0833, 2021). A site's number counts its element's sites in the structure's order.", "Spin–orbit coupling is left out, which can move the gradients at and beside Sn. In our tests it moved some heavy elements' by next to nothing, and Bi's in Bi₂Se₃ by over half.", "The remaining notes are on the crystal's structure and ground state.", "The gap in r²SCAN is typically 20 to 30% too narrow, by our tests."], "caution": "Some of these results are doubtful; see the notes after them.", "structure": {"cell": {"a": 7.545, "c": 10.619}, "sites": [["Mg", "4a", 0, 0.2401, 0], ["Mg", "4c", 0.2529, 0.2529, 0.375], ["Sn", "4b", 0.5, 0.236, 0], ["S", "8d", 0.0136, 0.252, 0.7554], ["S", "8d", 0.253, 0.4789, 0.9913]], "relaxed_in": "r²SCAN", "starting_structure": "a calculated one from the Alexandria database"}, "values": {"sites": {"Mg1": {"Vzz_1e21_V_per_m2": -0.157, "asymmetry": 0.78, "Vzz_axis": "at 43° to its shortest bond (to S)", "isotope": "25Mg", "quadrupole_coupling_size_MHz": 0.754, "highest_NQR_line_MHz": 0.207}, "Mg2": {"Vzz_1e21_V_per_m2": 0.39, "asymmetry": 0.96, "Vzz_axis": "at 84° to its shortest bond (to S)", "isotope": "25Mg", "quadrupole_coupling_size_MHz": 1.87, "highest_NQR_line_MHz": 0.499}, "Sn": {"Vzz_1e21_V_per_m2": 1.73, "asymmetry": 0.82}, "S1": {"Vzz_1e21_V_per_m2": 9.8, "asymmetry": 0.32, "isotope": "33S", "quadrupole_coupling_size_MHz": 16.4, "highest_NQR_line_MHz": 8.36}, "S2": {"Vzz_1e21_V_per_m2": -8.09, "asymmetry": 0.6, "isotope": "33S", "quadrupole_coupling_size_MHz": 13.6, "highest_NQR_line_MHz": 7.18}}}, "ground_state": {"method": "r²SCAN", "program": "dft", "energy_above_hull_meV_per_atom": 12, "magnetic_order": "none"}, "notes_on_the_results": {"notes": ["Where the asymmetry is near 1, Vzz's sign and axis say little."]}, "run_times": {"this_property": ["r²SCAN single point with electric field gradients (28 atoms, 64 k-points): 38 s on 4 vCPUs (AMD EPYC)."]}}